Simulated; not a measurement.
{"formula": "SrAu11Zn", "space_group": "C2/m", "property": "electric field gradients and quadrupole couplings", "method": {"name": "r²SCAN", "program": "dft", "known_error": "These runs use's own PAW data, which differ from the ground state's."}, "notes": ["The gradients are for atoms at rest. Vzz is the tensor's principal value of largest size. A coupling is the size of eQVzz/h, for the isotope's tabulated quadrupole moment Q (Stone, IAEA, INDC(NDS)-0833, 2021). A site's number counts its element's sites in the structure's order.", "Spin–orbit coupling is left out, which can move the gradients at and beside Au. In our tests it moved some heavy elements' by next to nothing, and Bi's in Bi₂Se₃ by over half."], "caution": "Some of these results are doubtful; see the notes after them.", "structure": {"cell": {"a": 5.524, "b": 13.374, "c": 7.076, "beta": 109.22}, "sites": [["Sr", "2a", 0, 0, 0], ["Au", "2c", 0, 0, 0.5], ["Au", "4e", 0.25, 0.25, 0], ["Au", "8j", 0.0871, 0.3936, 0.2235], ["Au", "8j", 0.156, 0.1741, 0.3518], ["Zn", "2d", 0, 0.5, 0.5]], "relaxed_in": "r²SCAN", "starting_structure": "a calculated one from the Alexandria database"}, "values": {"sites": {"Sr": {"Vzz_1e21_V_per_m2": null}, "Au1": {"Vzz_1e21_V_per_m2": 18.2, "asymmetry": 0.2, "Vzz_axis": "at 54° to its shortest bond (to Zn)", "isotope": "197Au", "quadrupole_coupling_size_MHz": 240, "highest_NQR_line_MHz": 121}, "Au2": {"Vzz_1e21_V_per_m2": -18.6, "asymmetry": 0.93, "Vzz_axis": "at 24° to its shortest bond (to Au)", "isotope": "197Au", "quadrupole_coupling_size_MHz": 245, "highest_NQR_line_MHz": 139}, "Au3": {"Vzz_1e21_V_per_m2": -19.0, "asymmetry": 0.03, "Vzz_axis": "at 37° to its shortest bond (to Zn)", "isotope": "197Au", "quadrupole_coupling_size_MHz": 251, "highest_NQR_line_MHz": 126}, "Au4": {"Vzz_1e21_V_per_m2": -12.5, "asymmetry": 0.65, "Vzz_axis": "at 25° to its shortest bond (to Au)", "isotope": "197Au", "quadrupole_coupling_size_MHz": 165, "highest_NQR_line_MHz": 88.0}, "Zn": {"Vzz_1e21_V_per_m2": -6.46, "asymmetry": 0.52, "isotope": "67Zn", "quadrupole_coupling_size_MHz": 19.1, "highest_NQR_line_MHz": 5.46}}}, "ground_state": {"method": "r²SCAN", "program": "dft", "energy_above_hull_meV_per_atom": 9, "magnetic_order": "none"}, "notes_on_the_results": {"notes": ["In 10²¹ V/m², Vzz comes out as −0.12 (asymmetry 0.37) at Sr. That isn't given as a value, since it changes much with the k-points.", "By Löwdin's projections in the DFT code, Au1's d orbitals hold 9.73 electrons, and dxy + dx²−y² − (dxz + dyz)/2 − dz² is −0.02, with z along the axis of Vzz; Au2's d orbitals hold 9.74 electrons, and dxy + dx²−y² − (dxz + dyz)/2 − dz² is +0.02, with z along the axis of Vzz; Au3's d orbitals hold 9.76 electrons, and dxy + dx²−y² − (dxz + dyz)/2 − dz² is +0.03, with z along the axis of Vzz. These counts move charge from anions to cations, so they compare only between sites with like neighbours, and to about 0.03 electron. A positive imbalance makes Vzz more positive, but uneven p orbitals, which aren't counted, often outweigh it.", "The gradient at Au1, Au2, Au3 and Au4 is less sure than the known error says. Those of linear gold(I) were 11 to 38% too small, and those of square-planar gold(III) up to 1.9 mm/s off, most of all where the measured one is near zero.", "At Zn, a coarser mesh of k-points may change the gradient by up to a quarter, or by 0.04 × 10²¹ V/m² where it is small.", "Where the asymmetry is near 1, Vzz's sign and axis say little."]}, "run_times": {"this_property": ["r²SCAN single point with electric field gradients (13 atoms, 864 k-points): 1.9 min on 16 vCPUs (Intel Xeon).", "r²SCAN single point with electric field gradients on a coarser k-mesh as a check (13 atoms, 420 k-points): 48 s on 4 vCPUs (Intel Xeon).", "r²SCAN single point (13 atoms, 420 k-points): 39 s on 16 vCPUs (AMD EPYC).", "Together these used 45 vCPU-minutes."]}}